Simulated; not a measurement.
{"formula": "C10H8CdCl2I2N2", "space_group": "P2_1/c", "property": "relaxed structure and formation energy", "method": {"name": "r²SCAN+rVV10", "program": "dft", "known_error": "On molecular and organic crystals with hydrogen in our tests, none with a Hubbard U, it put 14 formation energies 0.1 eV per atom below their measured enthalpies, and made volumes 5% too small, on average. Its competing phases and elements may have used any of our builds. Put on one zero, their energies agreed within 0.13 meV per atom in nine of ten, but about one magnetic run in fifty ended in another state."}, "notes": ["The values with spin–orbit coupling rest on a further run, with no atom moved. All the others leave it out.", "The hull is built from a list of measured and predicted phases of these elements, in the same method. Most of those were relaxed by a learned potential and then loosely by DFT, which in a few left the potential's cell as it was.", "The formation energy leaves out zero-point energy, which matters with so much hydrogen.", "An organic compound can lie far above the hull and still keep, since its bonds change only over high barriers.", "The groups are judged by their atoms' distances, and leave out bonds to metals.", "A label such as H1 counts that element's sites, in the structure's order.", "Our list of phases has no other structure of this formula, so none was compared.", "The gap in r²SCAN+rVV10 is typically 20 to 30% too narrow, by our tests."], "caution": "Some of these results are doubtful; see the notes after them.", "values": {"formation_energy_eV_per_atom": -0.119, "energy_above_hull_meV_per_atom": 305, "cohesive_energy_eV_per_atom": 4.61, "band_gap_eV": 2.81, "gap_is_direct": false, "least_direct_gap_eV": 3.01, "density_g_per_cm3": 2.66, "volume_Å3_per_atom": 14.8, "magnetic_order": "none", "formation_energy_with_spin_orbit_eV_per_atom": -0.117, "band_gap_with_spin_orbit_eV": 2.71, "least_direct_gap_with_spin_orbit_eV": 2.92, "covalent_groups_of_non_metals_per_formula_unit": {"C5H4ClN": 2}, "dimensions_of_bonding": 1, "is_polar": false, "nearest_neighbours_Å": {"H–C": 1.08, "N–C": 1.34, "C–C": 1.39, "C–Cl": 1.73, "N–Cd": 2.44, "H–I": 2.8}, "neighbours": {"N": "2 C at 1.34 Å (119° apart) and 1 Cd at 2.44 Å", "H1, H2, H3 and H4": "1 C at 1.08 Å", "Cd": "2 N at 2.44 Å (180° apart) and 4 I (2 at 2.93 and 2 at 3.00 Å) [CdN₂I₄ octahedron]", "C1 and C2": "1 H at 1.08 Å and 2 C at 1.39 Å (C–C–C 117 to 120°)", "C3 and C4": "1 H at 1.08 Å, 1 N at 1.34 Å and 1 C at 1.39 Å (N–C–C 122 to 123°)", "C5": "2 C at 1.39 Å (120° apart) and 1 Cl at 1.73 Å", "I": "2 H at 2.80 and 2.84 Å (bonded to other atoms) and 2 Cd at 2.93 and 3.00 Å (Cd–I–Cd 88°)", "Cl": "1 C at 1.73 Å"}, "shortest_distances_of_other_pairs_Å": {"Cd–C": 3.31}, "lowest_mixture_of_other_formulas": [{"formula": "NH4Cl", "space_group": "P-43m", "share_of_atoms": 0.48, "formation_energy_eV_per_atom": -0.706, "structure_is_from": "the Materials Project"}, {"formula": "C", "share_of_atoms": 0.4}, {"formula": "CdI2", "space_group": "P6_3mc", "share_of_atoms": 0.12, "formation_energy_eV_per_atom": -0.71, "structure_is_from": "the Materials Project"}], "energy_above_that_mixture_meV_per_atom": 305}, "structure": {"cell": {"a": 4.112, "b": 15.01, "c": 11.999, "beta": 92.63}, "sites": [["N", "4e", 0.0082, 0.1587, 0.0443], ["H", "4e", -0.0307, 0.0894, 0.6127], ["H", "4e", 0.2345, 0.7032, 0.7555], ["H", "4e", 0.1952, 0.636, 0.3044], ["H", "4e", 0.2166, 0.1943, 0.897], ["Cd", "2a", 0, 0, 0], ["C", "4e", 0.1304, 0.7235, 0.8328], ["C", "4e", -0.0187, 0.16, 0.5942], ["C", "4e", 0.1108, 0.687, 0.36], ["C", "4e", 0.118, 0.2191, 0.9734], ["C", "4e", 0.1108, 0.1903, 0.4964], ["I", "4e", 0.5112, 0.5314, 0.6739], ["Cl", "4e", 0.2648, 0.1162, 0.4016]], "relaxed_in": "r²SCAN+rVV10", "before_relaxation": {"source": "a measured one from the Crystallography Open Database", "space_group": "P2_1/c", "cell": {"a": 4.133, "b": 14.45, "c": 12.977, "beta": 90.37}, "sites": [["N", "4e", 0.0107, 0.164, 0.0406], ["H", "4e", 0.0697, 0.0833, 0.6047], ["H", "4e", 0.1116, 0.693, 0.7726], ["H", "4e", 0.13, 0.6501, 0.3143], ["H", "4e", 0.162, 0.2027, 0.902], ["Cd", "2a", 0, 0, 0], ["C", "4e", 0.0482, 0.7132, 0.8417], ["C", "4e", 0.0541, 0.1492, 0.5878], ["C", "4e", 0.0627, 0.6946, 0.3669], ["C", "4e", 0.1072, 0.2247, 0.9712], ["C", "4e", 0.1334, 0.1824, 0.4926], ["I", "4e", 0.4898, 0.5303, 0.6593], ["Cl", "4e", 0.266, 0.1082, 0.3975]]}}, "measured": ["Measured at an unlisted temperature: a = 4.133 Å, b = 14.450 Å, c = 12.977 Å and β = 90.37° (Hu et al., CrystEngComm, 2003; COD 7216321). The relaxed volume is 4.5% smaller. In the measured cell, the relaxed fractional coordinates put the farthest atom 0.57 Å from its measured place."], "notes_on_the_results": {"notes": ["DFT reaches this structure both by itself and after a learned potential has taken the relaxation's first steps. No distortion of lower symmetry was looked for, except any that an order of spins or orbitals brings, so the crystal may be unstable against one.", "Its cell's c ends 8% shorter than in the measured structure from which it began. The calculation leaves out thermal and zero-point expansion.", "Through its 2 N and 4 I, Cd shares edges with 2 Cd. That count leaves out C and Cl.", "The strongest bonds, judged by their lengths, form chains, and the shortest contact between those is H–H at 2.55 Å. Between atoms other than H it is C–Cl at 3.59 Å.", "The formation energy is relative to N₂ molecules, H₂ molecules, hcp Cd, graphite, solid I₂ and Cl₂ molecules.", "No moments survive from a start with parallel spins.", "The band gap is indirect, from Γ to a point near k = (0.42, 0, −0.13). The least direct gap lies at Γ. Here k is in the reciprocal axes of the conventional cell."]}, "run_times": {"relaxation_and_ground_state": ["The learned potential PET-MAD, first guess at the structure, which DFT may not use (50 atoms): 41 s on 4 vCPUs (AMD EPYC).", "r²SCAN+rVV10 single point, 3 runs (50 atoms): from 7 s (8 k-points) to 18 s (12 k-points, spin-polarised) on 16 vCPUs (AMD EPYC), summing to 42 s.", "r²SCAN+rVV10 relaxation, 5 runs (50 atoms): from 12 s (8 k-points, 3 steps) to 57 s (12 k-points, 16 steps) on 16 vCPUs (AMD EPYC), summing to 2.3 min.", "r²SCAN+rVV10 single point with band energies, 3 runs (50 atoms, 12 k-points): from 15 s (bands at 14 k-points) to 38 s (bands at 81 k-points) on 16 vCPUs (AMD EPYC), summing to 70 s.", "r²SCAN+rVV10+SOC single point with band energies (50 atoms, 8 k-points, bands at 12 k-points): 30 s on 16 vCPUs (AMD EPYC).", "Together these used 77 vCPU-minutes."]}}